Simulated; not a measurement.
{"formula": "CsAuCl4", "space_group": "C2/c", "property": "dielectric response", "method": {"name": "r²SCAN perturbation theory for the field, and r²SCAN+rVV10 finite displacements for the vibrations, at 0 K", "program": "dft", "known_error": "In our tests against measurements, in r²SCAN, electronic permittivities under 5, in transition metals' compounds, were typically 10% off (4 crystals), and static ones under 20 were 4% off (85, mostly measured at room temperature)."}, "notes": ["The indices and the reflectance, at normal incidence, hold well below the gap and above the vibrations, and the polarisability is by Clausius and Mossotti's relation. A single permittivity is a mean over directions, and the single index and the reflectance follow from the mean electronic permittivity. The principal indices are listed lowest first, and the birefringence is their spread.", "Tensors have x along a and y in the plane of a and b, and a Born tensor is that of the atom at its site's listed position, with a row for each direction of the field. An element's sites are numbered in the structure's order.", "The listed frequencies are harmonic, at Γ and transverse, with each degenerate set given once. Stability away from Γ wasn't calculated.", "The values leave out spin–orbit coupling.", "The remaining notes are on the crystal's structure and ground state.", "In our tests on compounds of Rh, Ir, Pd, Pt or Au with oxygen or a halogen, the gap in r²SCAN+rVV10 was typically 30 to 50% narrower than HSE06's, which may itself be too wide."], "caution": "The crystal's structure or ground state is in some doubt; see the notes after the results.", "values": {"static_permittivity": 5.14, "electronic_permittivity": 3.38, "ionic_permittivity": 1.77, "refractive_index": 1.84, "principal_refractive_indices": [1.721, 1.815, 1.968], "birefringence": 0.247, "reflectance_below_the_gap": 0.087, "electronic_polarisability_Å3_per_formula_unit": 19.1, "static_permittivity_tensor": [[6.41, 0, 0.46], [0, 4.56, 0], [0.46, 0, 4.46]], "electronic_permittivity_tensor": [[3.87, 0, -0.03], [0, 3.29, 0], [-0.03, 0, 2.96]], "born_charges_e": [{"site": "Cs", "mean": 1.34, "tensor": [[1.41, 0, 0], [0, 1.34, 0], [-0.05, 0, 1.28]]}, {"site": "Au", "mean": 1.44, "tensor": [[2.14, 0.19, 0.12], [0, 1.37, -0.47], [-0.06, -0.72, 0.82]]}, {"site": "Cl1", "mean": -0.71, "tensor": [[-1.35, 0.26, -0.3], [0.28, -0.39, 0], [-0.22, 0.01, -0.39]]}, {"site": "Cl2", "mean": -0.68, "tensor": [[-0.43, 0.33, 0.25], [0.33, -0.96, -0.25], [0.27, -0.4, -0.66]]}], "infrared_active_frequencies_cm-1": [31, 46, 47, 55, 64, 68, 101, 105, 135, 141, 164, 165, 184, 185, 338, 339, 349, 354], "permittivity_that_each_adds": [0.0, 0.02, 0.78, 0.02, 0.33, 0.29, 0.0, 0.0, 0.07, 0.04, 0.0, 0.0, 0.0, 0.0, 0.05, 0.05, 0.09, 0.01], "other_optical_frequencies_cm-1": [34, 38, 57, 70, 71, 76, 94, 95, 97, 176, 177, 310, 313, 344, 344], "highest_polar_longitudinal_frequency_cm-1": 362}, "structure": {"cell": {"a": 13.476, "b": 6.176, "c": 9.123, "beta": 107.97}, "sites": [["Cs", "4e", 0, 0.158, 0.25], ["Au", "4c", 0.25, 0.25, 0], ["Cl", "8f", 0.0782, 0.3471, 0.9414], ["Cl", "8f", 0.2172, 0.0507, 0.6283]], "relaxed_in": "r²SCAN+rVV10", "starting_structure": "a calculated one from the Materials Project"}, "ground_state": {"method": "r²SCAN+rVV10", "program": "dft", "energy_above_hull_meV_per_atom": 0, "magnetic_order": "none"}, "notes_on_the_results": {"notes": ["Of the 1.77 that the ions add to the mean permittivity, 0.78 comes from the vibration at 47 cm⁻¹ (kinetic energy 71% Cs, 18% Au and 11% Cl), 0.33 from that at 64 cm⁻¹ (65% Cs, 25% Au and 11% Cl) and 0.29 from that at 68 cm⁻¹ (61% Cs, 27% Au and 11% Cl). The polar vibrations' mean frequency, weighted by what each adds and taken over inverse squares, is 58 cm⁻¹.", "The lowest optical vibration's kinetic energy is 59% Au and 41% Cl, and the highest one's 74% Cl and 26% Au.", "The structure's symmetry forbids piezoelectricity.", "The remaining notes are on the crystal's structure and ground state.", "Learned potentials relaxed some other structures of this formula and put them higher, and DFT didn't calculate them, so one may still be lower."]}, "run_times": {"this_property": ["r²SCAN+rVV10 finite-difference Γ-point phonons with their ground state (12 atoms, 48 k-points): 71 s on 16 vCPUs (AMD EPYC).", "r²SCAN DFPT permittivity and Born charges with their ground state (12 atoms, 48 k-points, further k-points of its own for the field's response): 20 s on 16 vCPUs (AMD EPYC).", "Together these used 24 vCPU-minutes."]}}